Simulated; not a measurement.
{"property": "hyperfine couplings of a paramagnetic defect, as ESR and ENDOR would see them", "host": "wurtzite GaN", "formula": "GaN", "defect": "B on a site of Ga next to Fe on a site of Ga", "symbol": "B_Ga–Fe_Ga", "charge": 0, "spin_S": "5/2", "method": "Every coupling is calculated by DFT, and not measured, in the plane-wave PAW program VASP 6.6.1 (a patched build), with the tensors as in Szász, Hornos, Marsman and Gali (Phys. Rev. B 88, 075202). Each is under its method's name: the screened hybrid HSE06; DD-PBE0, an unscreened hybrid with a share of 1/ε∞ = 0.184 of exact exchange (with ε∞ from r²SCAN in our DFT code); the meta-GGA r²SCAN; or the GGA PBEsol. With less exact exchange a trapped carrier tends to spread further. The cell has 156 sites, on r²SCAN's lattice from our DFT code, with the Γ point alone, a cutoff of 405 eV and the PAW files B, Fe_pv, Ga_d_GW and N. The starting structure and the spin came from an earlier search over sites, shapes and spins, in r²SCAN and HSE06 in our DFT code. HSE06 relaxed it at that spin, aiming at forces under 0.05 eV/Å. Each method was then made self-consistent at that one structure and spin, from HSE06's orbitals. To show the one k-point's error, which is probably smaller in the hybrids, PBEsol was also run on a 2×2×2 Monkhorst–Pack mesh. The contact term includes VASP's perturbative term for the core's polarisation at B, Fe and N, which VASP finds with a GGA's potential in every method. It leaves out the frozen core's polarisation at Ga. No zero-field splitting is given, since this method can't give one for spins on heavier atoms or on separate anions. The calculation is scalar-relativistic, with no spin–orbit coupling, and so has no g shift and no orbital term. It has no vibrations either. Nuclear spins, moments and abundances are from EasySpin's table, after Stone (IAEA INDC(NDS)-0658 and 0650).", "lab_check": "For transition-metal guests' own nuclei, the method missed its check against 28 measured couplings: HSE06's median error in a coupling's size was 39%, with 8 within 30%. DD-PBE0's was 39%, r²SCAN's 51% and PBEsol's 48%. Even the 16 d³ and d⁵ ions of V to Fe, which have little orbital moment, were all too small in size in HSE06, by 30 to 57%. The 5 d⁷ and d⁸ ions of Co, Ni and Cu, whose orbital term is left out, were all too large, by 15 to 216%. For nuclei other than transition-metal guests' own, the method passed its check against 73 measured couplings of 45 centres: HSE06's median error in a coupling's size was 7%, with 65 within 30%. DD-PBE0's was 7%, r²SCAN's 10% and PBEsol's 19%. HSE06's median error in 16 measured quadrupole couplings' sizes was 8%, and 58 of 71 centres had the point group of their source's model. Signs weren't checked, and many of the measured values were read from abstracts or from others' tables. Another 8 measured centres have no finished calculation.", "known_error": "In tests in HSE06 on a few centres, the largest coupling of the atom with the most spin changed by up to 7% in a cell twice as large (5 centres, in SiC, AlN, Si₃N₄ and HfO₂), by up to 3% with a higher cutoff and finer grids (9 centres), and by under 1% when relaxed further (10). In the first two of those tests, weaker couplings changed by up to 11% and 6%. All of those were at the Γ point. For five more centres in smaller cells of InGaZnO₄, In₂O₃ and ZnO, three of them at a mean-value point, the higher cutoff and finer grids changed none by over 4%. In narrower gaps the spin reaches further, and the errors are larger: for Se⁺ in Si, in PBEsol, 512 sites on a mesh changed the nearest Si's coupling by about 20%, and a weaker one by over a factor of two. Each PAW file was tested on a few small radicals or free ions, against all-electron X2C in PySCF in the same functional, with the coupling's operator by our own code. Each isotope below has VASP's error in a for the worst test with s-like spin, and for the worst with pure p or d spin, whose a comes from polarisation alone, where there was such a test. Those errors are percentages of the all-electron HSE06 value, and a positive one lies on the side away from zero. With p or d spin, much of r²SCAN's and PBEsol's difference from HSE06 in a is this error in the core's treatment, so b and the atoms' spins compare the functionals more fairly. The field gradients weren't tested in that way. Quadrupole couplings of B, Zn, Ga, Ge and In may be somewhat off. Searching 61 defects again, with three times the random moves, found a lower state at 7 of their 183 stable charges (4%).", "definitions": "Couplings are for H = S·A·I, with the state's whole spin S, and include the sign of the isotope's magnetic moment. The isotropic part a is the contact term. The axial part b is half of the dipolar principal value of largest size, so an axial tensor has a + 2b along its axis and a − b across it. At g = 2, 28.0 MHz splits a line by 1 mT. Vzz is the electric field gradient's principal value of largest size, and η is |Vxx − Vyy|/|Vzz|. In the methods other than HSE06, b and Vzz are from the principal values whose axes lie nearest to HSE06's. An atom's spin is the net spin, in electrons, of all the space that is nearer to it than to any other atom, so a vacancy's is shared among its neighbours. The parts by angular momentum are those within its PAW sphere, which misses much of a diffuse orbital and can take in some of a neighbour's. Places are in Å from the defect's middle. They and the axes are in the Cartesian frame of the primitive cell below. A small v is a vacancy.", "notes": ["Spin lies in the d shell of Fe. Except in high-spin d⁵ and octahedral d³, the missing orbital term can change its couplings by up to a factor of three, or even their sign."], "structure_in_HSE06": {"in_words": "One B lies on a 4-fold site of Ga, with 4 N at 1.65 to 1.68 Å. One Fe lies on a 4-fold site of Ga, with 4 N at 1.95 to 2.02 Å. Those two atoms are 3.12 Å apart.", "atoms_as_element_x_y_z_spin": ["B -0.78 -1.35 0.00 0.01", "Fe 0.78 1.35 0.00 4.14", "N -0.79 0.20 -0.54 0.15", "N -2.13 -2.14 -0.54 0.01", "N 0.58 -2.13 -0.54 0.00", "N -0.78 -1.35 1.68 0.00", "N 2.42 0.50 -0.64 0.18", "N 0.82 1.42 1.96 0.17", "N 0.80 3.23 -0.64 0.15"]}, "spin_on_all_atoms_by_element": {"HSE06": {"B": 0.01, "Fe": 4.14, "Ga": 0.09, "N": 0.76}, "DD-PBE0": {"B": 0.01, "Fe": 4.07, "Ga": 0.11, "N": 0.81}, "r²SCAN": {"B": 0.01, "Fe": 4.0, "Ga": 0.11, "N": 0.88}, "PBEsol": {"B": 0.01, "Fe": 3.83, "Ga": 0.16, "N": 0.99}, "PBEsol on the mesh": {"B": 0.01, "Fe": 3.83, "Ga": 0.17, "N": 0.98}}, "isotopes": {"⁵⁷Fe": {"I": "1/2", "γ/2π_MHz/T": 1.379, "natural_abundance_percent": 2.119, "tests_on_radicals": {"with pure d spin": {"all_electron_a_in_HSE06_MHz": -40.0, "VASP's_error_percent": {"HSE06": -3, "r²SCAN": 23, "PBEsol": 2}}}}, "¹¹B": {"I": "3/2", "γ/2π_MHz/T": 13.663, "Q_barn": 0.04059, "natural_abundance_percent": 80.1, "tests_on_radicals": {"with s-like spin": {"all_electron_a_in_HSE06_MHz": 375, "VASP's_error_percent": {"HSE06": 1, "r²SCAN": 2, "PBEsol": 4}}, "with pure p spin": {"all_electron_a_in_HSE06_MHz": -22.0, "VASP's_error_percent": {"HSE06": 99, "r²SCAN": -81, "PBEsol": 5}}, "VASP's_error_in_b_in_HSE06_percent": 2}}, "⁶⁹Ga": {"I": "3/2", "γ/2π_MHz/T": 10.248, "Q_barn": 0.171, "natural_abundance_percent": 60.108, "tests_on_radicals": {"with s-like spin": {"all_electron_a_in_HSE06_MHz": 1783, "VASP's_error_percent": {"HSE06": -1, "r²SCAN": -3, "PBEsol": 0}}, "with pure p spin": {"all_electron_a_in_HSE06_MHz": -310, "VASP's_error_percent": {"HSE06": 22, "r²SCAN": 31, "PBEsol": 5}}, "VASP's_error_in_b_in_HSE06_percent": -2}}, "¹⁴N": {"I": "1", "γ/2π_MHz/T": 3.078, "Q_barn": 0.02044, "natural_abundance_percent": 99.632, "tests_on_radicals": {"with s-like spin": {"all_electron_a_in_HSE06_MHz": 127, "VASP's_error_percent": {"HSE06": 2, "r²SCAN": 13, "PBEsol": 5}}, "with pure p spin": {"all_electron_a_in_HSE06_MHz": 26.2, "VASP's_error_percent": {"HSE06": 6, "r²SCAN": 67, "PBEsol": 22}}, "VASP's_error_in_b_in_HSE06_percent": 3}}}, "about_the_shells": "No symmetry was imposed on the runs. The approximate point group has those of the crystal's operations that keep the nearby atoms within 0.07 Å (0.2 Å in a flexible network, if its bonds match), and the main spins and their couplings within 15%, in HSE06 or on a mesh if one was run. Spins and tensors are averaged over it, since the supercell and its k-point often have less symmetry than the defect. Where they split like nuclei by more than that, the group found is too low. A shell is the nuclei of one element that lie about as far from the defect's middle and whose principal values match within about 5% of the largest, by symmetry or by chance. Its values are their mean, and its place, neighbours and axis are those of one of them. Only the defect's own atoms, those with the most spin and the most strongly coupled are given, and none that lies nearly as close to the defect's image in the next cell. The values are for one frozen structure, whose spin can be gathered on fewer atoms than ESR finds. A real centre that hops or tunnels between like distortions shows their average, and one on another of the host's sites may differ.", "approximate_point_group": "C1", "shells": [{"nucleus": "⁵⁷Fe", "count": 1, "role": "the defect's own and the one with the most spin in HSE06", "place_Å": "0.78 1.35 0.00", "neighbours": "4 N at 1.95 to 2.02 Å", "spin_on_each_atom": {"HSE06": 4.138, "DD-PBE0": 4.07, "r²SCAN": 3.995, "PBEsol": 3.832, "PBEsol on the mesh": 3.833}, "spin_in_its_sphere_in_HSE06": {"s": 0.017, "p": 0.09, "d": 3.935}, "isotropic_a_MHz": {"HSE06": -15.3, "DD-PBE0": -14.5, "r²SCAN": -10.7, "PBEsol": -11.1, "PBEsol on the mesh": -11.1}, "core's_part_of_a_in_HSE06_MHz": -27.4, "axial_b_MHz": {"HSE06": -0.16, "DD-PBE0": -0.17, "r²SCAN": -0.17, "PBEsol": -0.21, "PBEsol on the mesh": -0.2}, "principal_values_in_HSE06_MHz": [-15.7, -15.2, -15.1], "axis_of_b_in_HSE06": "0.65 0.76 0.04"}, {"nucleus": "¹¹B", "count": 1, "role": "the defect's own", "place_Å": "-0.78 -1.35 0.00", "from_the_nearest_atom_with_the_most_spin_Å": 3.12, "neighbours": "4 N at 1.65 to 1.68 Å", "spin_on_each_atom": {"HSE06": 0.009, "DD-PBE0": 0.01, "r²SCAN": 0.01, "PBEsol": 0.013, "PBEsol on the mesh": 0.013}, "spin_in_its_sphere_in_HSE06": {"s": 0.001, "p": 0.003}, "isotropic_a_MHz": {"HSE06": 1.0, "DD-PBE0": 1.13, "r²SCAN": 1.16, "PBEsol": 1.45, "PBEsol on the mesh": 1.74}, "core's_part_of_a_in_HSE06_MHz": -0.07, "axial_b_MHz": {"HSE06": 0.83, "DD-PBE0": 0.83, "r²SCAN": 0.83, "PBEsol": 0.83, "PBEsol on the mesh": 0.83}, "principal_values_in_HSE06_MHz": [2.67, 0.3, 0.04], "axis_of_b_in_HSE06": "0.39 0.92 -0.09", "quadrupole_coupling_eQVzz/h_MHz": {"HSE06": 0.13, "DD-PBE0": 0.13, "r²SCAN": 0.14, "PBEsol": 0.12, "PBEsol on the mesh": 0.12}}, {"nucleus": "⁶⁹Ga", "count": 1, "place_Å": "4.00 1.42 0.01", "from_the_nearest_atom_with_the_most_spin_Å": 3.22, "neighbours": "4 N at 1.94 to 1.95 Å", "spin_on_each_atom": {"HSE06": 0.009, "DD-PBE0": 0.01, "r²SCAN": 0.011, "PBEsol": 0.015, "PBEsol on the mesh": 0.015}, "spin_in_its_sphere_in_HSE06": {"s": 0.002, "p": 0.005, "d": 0.004}, "isotropic_a_MHz": {"HSE06": 6.81, "DD-PBE0": 7.62, "r²SCAN": 8.06, "PBEsol": 10.9, "PBEsol on the mesh": 11.1}, "axial_b_MHz": {"HSE06": 1.0, "DD-PBE0": 1.06, "r²SCAN": 1.07, "PBEsol": 1.27, "PBEsol on the mesh": 1.26}, "principal_values_in_HSE06_MHz": [8.8, 6.19, 5.43], "axis_of_b_in_HSE06": "0.87 0.41 0.29", "quadrupole_coupling_eQVzz/h_MHz": {"HSE06": -1.66, "DD-PBE0": -1.72, "r²SCAN": -1.81, "PBEsol": -1.96, "PBEsol on the mesh": -2.03}, "η_in_HSE06": 0.98}, {"nucleus": "⁶⁹Ga", "count": 1, "place_Å": "2.41 0.50 -2.59", "from_the_nearest_atom_with_the_most_spin_Å": 3.17, "neighbours": "4 N at 1.94 to 1.95 Å", "spin_on_each_atom": {"HSE06": 0.009, "DD-PBE0": 0.01, "r²SCAN": 0.01, "PBEsol": 0.014, "PBEsol on the mesh": 0.014}, "spin_in_its_sphere_in_HSE06": {"s": 0.002, "p": 0.005, "d": 0.003}, "isotropic_a_MHz": {"HSE06": 6.24, "DD-PBE0": 6.92, "r²SCAN": 7.33, "PBEsol": 9.93, "PBEsol on the mesh": 10.5}, "axial_b_MHz": {"HSE06": 1.04, "DD-PBE0": 1.11, "r²SCAN": 1.11, "PBEsol": 1.33, "PBEsol on the mesh": 1.33}, "principal_values_in_HSE06_MHz": [8.32, 5.57, 4.82], "axis_of_b_in_HSE06": "-0.10 0.07 0.99", "quadrupole_coupling_eQVzz/h_MHz": {"HSE06": 4.13, "DD-PBE0": 4.24, "r²SCAN": 4.35, "PBEsol": 4.61, "PBEsol on the mesh": 4.71}, "η_in_HSE06": 0.23}, {"nucleus": "⁶⁹Ga", "count": 1, "place_Å": "-0.78 4.17 0.01", "from_the_nearest_atom_with_the_most_spin_Å": 3.22, "neighbours": "4 N at 1.95 to 1.96 Å", "spin_on_each_atom": {"HSE06": 0.009, "DD-PBE0": 0.01, "r²SCAN": 0.011, "PBEsol": 0.014, "PBEsol on the mesh": 0.015}, "spin_in_its_sphere_in_HSE06": {"s": 0.002, "p": 0.004, "d": 0.004}, "isotropic_a_MHz": {"HSE06": 6.43, "DD-PBE0": 7.13, "r²SCAN": 7.47, "PBEsol": 10.1, "PBEsol on the mesh": 11.4}, "axial_b_MHz": {"HSE06": 0.93, "DD-PBE0": 0.98, "r²SCAN": 0.99, "PBEsol": 1.17, "PBEsol on the mesh": 1.15}, "principal_values_in_HSE06_MHz": [8.28, 5.91, 5.11], "axis_of_b_in_HSE06": "0.78 -0.56 -0.30", "quadrupole_coupling_eQVzz/h_MHz": {"HSE06": -2.1, "DD-PBE0": -2.13, "r²SCAN": -2.12, "PBEsol": -2.28, "PBEsol on the mesh": -2.35}, "η_in_HSE06": 0.88}, {"nucleus": "⁶⁹Ga", "count": 1, "place_Å": "0.81 3.25 -2.59", "from_the_nearest_atom_with_the_most_spin_Å": 3.21, "neighbours": "4 N at 1.95 to 1.96 Å", "spin_on_each_atom": {"HSE06": 0.008, "DD-PBE0": 0.009, "r²SCAN": 0.009, "PBEsol": 0.013, "PBEsol on the mesh": 0.013}, "spin_in_its_sphere_in_HSE06": {"s": 0.002, "p": 0.004, "d": 0.003}, "isotropic_a_MHz": {"HSE06": 6.06, "DD-PBE0": 6.72, "r²SCAN": 7.15, "PBEsol": 9.57, "PBEsol on the mesh": 10.4}, "axial_b_MHz": {"HSE06": 0.96, "DD-PBE0": 1.01, "r²SCAN": 1.01, "PBEsol": 1.2, "PBEsol on the mesh": 1.2}, "principal_values_in_HSE06_MHz": [7.97, 5.45, 4.76], "axis_of_b_in_HSE06": "-0.01 -0.15 0.99", "quadrupole_coupling_eQVzz/h_MHz": {"HSE06": 3.56, "DD-PBE0": 3.61, "r²SCAN": 3.64, "PBEsol": 3.78, "PBEsol on the mesh": 3.83}, "η_in_HSE06": 0.5}, {"nucleus": "⁶⁹Ga", "count": 1, "place_Å": "2.40 4.16 0.01", "from_the_nearest_atom_with_the_most_spin_Å": 3.24, "neighbours": "4 N at 1.95 to 1.96 Å", "spin_on_each_atom": {"HSE06": 0.008, "DD-PBE0": 0.009, "r²SCAN": 0.01, "PBEsol": 0.013, "PBEsol on the mesh": 0.013}, "spin_in_its_sphere_in_HSE06": {"s": 0.002, "p": 0.004, "d": 0.003}, "isotropic_a_MHz": {"HSE06": 5.77, "DD-PBE0": 6.49, "r²SCAN": 6.91, "PBEsol": 9.5, "PBEsol on the mesh": 10.1}, "axial_b_MHz": {"HSE06": 0.94, "DD-PBE0": 0.99, "r²SCAN": 1.01, "PBEsol": 1.18, "PBEsol on the mesh": 1.16}, "principal_values_in_HSE06_MHz": [7.65, 5.18, 4.49], "axis_of_b_in_HSE06": "0.77 0.58 0.28", "quadrupole_coupling_eQVzz/h_MHz": {"HSE06": -2.19, "DD-PBE0": -2.23, "r²SCAN": -2.29, "PBEsol": -2.39, "PBEsol on the mesh": -2.35}, "η_in_HSE06": 0.47}, {"nucleus": "¹⁴N", "count": 1, "place_Å": "0.82 1.42 1.96", "from_the_nearest_atom_with_the_most_spin_Å": 1.96, "neighbours": "3 Ga at 1.95 Å and 1 Fe at 1.96 Å", "spin_on_each_atom": {"HSE06": 0.172, "DD-PBE0": 0.182, "r²SCAN": 0.194, "PBEsol": 0.21, "PBEsol on the mesh": 0.209}, "spin_in_its_sphere_in_HSE06": {"s": 0.01, "p": 0.105}, "isotropic_a_MHz": {"HSE06": 5.27, "DD-PBE0": 5.16, "r²SCAN": 6.62, "PBEsol": 4.72, "PBEsol on the mesh": 4.75}, "core's_part_of_a_in_HSE06_MHz": -1.6, "axial_b_MHz": {"HSE06": 1.02, "DD-PBE0": 1.03, "r²SCAN": 1.06, "PBEsol": 0.97, "PBEsol on the mesh": 0.97}, "principal_values_in_HSE06_MHz": [7.32, 4.3, 4.2], "axis_of_b_in_HSE06": "-0.03 0.01 1.00", "quadrupole_coupling_eQVzz/h_MHz": {"HSE06": -0.78, "DD-PBE0": -0.77, "r²SCAN": -0.77, "PBEsol": -0.78, "PBEsol on the mesh": -0.78}, "η_in_HSE06": 0.11}], "agreement_between_methods": {"about": "Each is against HSE06. The overlap is 1 − Σ|s − s′|/Σ(|s| + |s′|) over all atoms, and is 1 where their spins are the same. The counts and the mean are over the shells above that have a principal value of 5 MHz or more in HSE06, and the mean is of the changes' sizes, in the principal value whose axis lies nearest to that of HSE06's largest.", "DD-PBE0": {"overlap_of_the_atoms'_spins": 0.99, "shells_with_the_same_sign_of_a": "7 of 7", "same_strongest_shell": true, "mean_change_in_the_largest_principal_value_percent": 8}, "r²SCAN": {"overlap_of_the_atoms'_spins": 0.97, "shells_with_the_same_sign_of_a": "7 of 7", "same_strongest_shell": true, "mean_change_in_the_largest_principal_value_percent": 18}, "PBEsol": {"overlap_of_the_atoms'_spins": 0.94, "shells_with_the_same_sign_of_a": "7 of 7", "same_strongest_shell": false, "mean_change_in_the_largest_principal_value_percent": 42}}, "host_crystal": {"space_group": "P6_3mc", "primitive_cell_Å": ["3.1839 0.0000 0.0000", "-1.5920 2.7574 0.0000", "0.0000 0.0000 5.1846"], "supercell_matrix": [[3, -1, 1], [-2, -3, 2], [1, -2, -2]], "nearest_image_Å": 12.6}, "run_times": ["a rough start in PBEsol or PBEsol+U, an HSE06 relaxation, and the couplings in HSE06 and then in the three other methods, and in PBEsol on a mesh, in VASP (156 atoms): 7,344 s on 32 vCPUs (AMD EPYC)."]}